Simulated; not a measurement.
{"film": "amorphous In–Ga–Zn oxide (In:Ga:Zn = 3:1:2)", "defect": "one F in place of an O", "series": "F atoms in place of O in amorphous In–Ga–Zn oxide (In:Ga:Zn = 3:1:2), from site to site", "method": "Plane-wave PAW DFT in our DFT code, at the one k-point (¼, ¼, ¼) and at the film's own fixed lattice. r²SCAN found the structures, with the middle of a smooth cutoff at 330 eV in the searches and then at 540 eV. HSE06, DD-PBE0 and HISS are single points at those structures, at 510 eV. DD-PBE0 has 1/ε∞ = 0.26 of exact exchange, by the film's calculated ε∞, and HISS is a double range-separated hybrid. An even number of electrons was relaxed without spin, and then tested for a lower magnetic state in r²SCAN, but not in the hybrids. \"HSE06, relaxed\" is no single point, but has each structure converged again in HSE06. At each charge DFT relaxed starting structures about the site. Where a first round of those gave a form of the wanted sort, with an even number of electrons, a learned potential proposed more. The lowest form of that sort was taken, which needn't be the lowest in the cell. Where hops were searched, it then settled, step by step, into any lower minimum that it reaches with its charge kept, either over less than 0.2 eV or, if that minimum is no hop away, by a way no higher than its lowest hop. The film wasn't annealed about it. At +1 it's the ion F⁻ at the chosen O's site, or within 2.5 Å of it. At −1, r²SCAN searched for a form that traps two further electrons on metals, of which one lies within 4.2 Å of that site or of the ion. Where there is none, or the level (+1/−1) lies over the conduction edge, it's a shallow donor as far as this search shows, and any such trap is at most metastable. Its starts had the ion at or beside its site, so that form and level are for an ion that has had no time to diffuse away. Parting into a neutral vacancy and a distant ion is often lower, and is estimated apart, where both were calculated. That adds the vacancy's formation energy to that of the added ion that is its cell's lowest in r²SCAN, with no interaction or barrier. Charge 0 wasn't searched, since all three traps of one electron that we tested gave it to the band in a larger cell. A formation energy has the Fermi level at the same method's conduction edge, counts F from ½F₂ and O from ½O₂ at rest, and has Kumagai and Oba's correction for a charge's images. A level (q/q′) is the Fermi level at which those charges' lowest forms tie. Unless they say otherwise, levels are counted from the same method's conduction edge in the perfect cell, with its atoms at rest, so a positive one is in the band. The valence edge is that cell's highest filled level, and a level under it means that the holes would rather be in the band. Two charges' forms may lie at different places, and what is calculated from both then includes the energy of that move. The edges are from a 2×2×2 mesh through Γ. Electrons that spread over more than a quarter of the atoms are the band's, and give no value. Atoms' charges and spins, lengths and harmonic wavenumbers are r²SCAN's, the last with all but the defect's own atoms held. A free energy adds the ideal gases, those atoms' modes and an O₂'s spin states, less the chosen O's three modes for each O of the film that those atoms include or replace, and no other change in the film's vibrations or edges. To see whether the glass itself had relaxed, each of r²SCAN's forms was undone and relaxed, which can miss a gain. A form one hop away wasn't, and may include one. It's the end of a hop that was recorded, and others may end lower. In, Ga and Zn count as bonded to O, F or N within 2.65, 2.35 and 2.5 Å, and to Cl within 0.35 more. Two anions are bonded within 2.1 Å, or 2.3 with Cl. A metal's count of O leaves out an added O₂. Its bond to O is broken or made if it passes that length by 0.15 Å on both sides. Coordinates are in Å from the middle of the defect's anions, or from the O that has most of a lone hole, as are a form's distances to the chosen site and to other forms. The film's change leaves out any atom that is added or taken out, with its bonds.", "film's_making": "The film is modelled by 7 cubic, periodic and stoichiometric cells of 168 atoms, with no surface and no hydrogen of their own. A learned potential cooled each from a melt, at 10 K/ps from 1,900 to 700 K, at no pressure. 1 more of this film's cells was dropped for beginning to crystallise. r²SCAN relaxed the cells to zero pressure, though a cube keeps a shear stress of about 1 GPa, and aged them: it put a vacancy (neutral, and +2) or a proton at each O, or a hydride beside each metal atom, relaxed, undid that and relaxed again, and kept any form that was over 0.04 eV lower with no O–O or metal–metal bond. A wider search can still find lower ones. A sputtered or ALD film isn't made so, and its structure may differ.", "known_errors": "At 30 sites of ten such defects in three compositions, r²SCAN's search was repeated with up to twice the starts and other random shakes. Of their 55 forms, 51 kept their energy within 0.05 eV. The other four differed by 0.3 to 0.5 eV (20 to 35% of r²SCAN's mean gap), two each way, so a search can miss a lower form. The two that fell were among the five traps beside F or Cl, so the level (+1/−1) may well be too high, there by 0.15 eV. In cells four times as large, relaxed again in r²SCAN at the lower cutoff and with no new search, 55 formation energies moved by 0.13 eV, and 39 levels by 0.12 (root mean squares; both about 9% of that gap). Those of charged added O, of two holes and of two trapped electrons moved by up to 0.5. At the same structures, 16 r²SCAN levels differed in VASP by 0.04 eV, and 47 formation energies by 0.08 (root mean squares; 3 and 6% of that gap). From each method's conduction edge, 27 two-electron levels of added O, and of N, F or Cl in an O's place, lay on average 0.60 eV higher in r²SCAN than in the RPA with G₀W₀'s edge, and 0.42 higher in HSE06 (20 and 14% of G₀W₀'s gap). DD-PBE0's and HISS's differed from the RPA's by 2 and 4% of it (root mean squares).", "lab_check": "No energy or level of this defect in an amorphous film was compared with a measurement, so those and their trends with composition are unchecked. In crystals, the enthalpies of making ZnF₂ and GaF₃ from their metals' oxides and F₂, with O₂ given off, were compared with measured ones, at 298 K and with r²SCAN's harmonic modes. HSE06's were 2.5% off (0.05 eV for each F; a root mean square), within our bar of 0.2 eV, r²SCAN's and DD-PBE0's 3%, and HISS's 6%. In crystalline In₂O₃ and ZnO, r²SCAN's search found no form that traps further electrons. That agrees with measured films of In₂O₃ and (Mg,Zn)O, in which F is a shallow donor, though most of their F gives no carrier. HSE06's gap of amorphous InGaZnO₄ is 21% under measured ones, and DD-PBE0's and HISS's are 8 to 9% over.", "cell": {"atoms": "In36 Ga12 Zn24 O96", "side_Å": 12.87, "film's_density_g/cm³": 6.19}, "site": "cell 2, site 145 (In2Ga), an O that was chosen at random, apart from its cell's others", "that_O_in_the_perfect_film": {"its_metals_(and_how_many_O_each_has)": "Ga at 1.90 Å (5 O), In at 2.04 Å (5 O), In at 2.20 Å (6 O)", "Bader_charge_e": -1.31, "electron's_potential_energy_over_the_mean_at_O_eV": 0.29, "atoms_within_3.5_Å_of_it_xyz": "O 0.00 0.00 0.00; Ga -0.29 1.78 -0.57; In -0.59 -1.65 -1.05; In 1.25 0.21 1.80; O 0.60 2.28 1.18; O -1.94 2.19 0.48; O 1.39 2.36 -1.35; O 3.05 -0.13 0.48; O -1.41 1.92 -2.11; O -0.52 0.67 3.09; O 1.35 -2.34 -1.74; O -0.46 -0.64 -3.15; Ga -1.10 2.19 2.14; O -0.66 -3.17 0.53; O 1.53 -1.75 2.57; O -2.55 -1.45 -1.87; Zn 3.08 1.41 -0.85"}, "cell's_gap_eV": {"r²SCAN": 1.08, "HSE06": 2.16, "DD-PBE0": 2.94, "HISS": 3.06, "HSE06, relaxed": 2.2}, "calculated_static_permittivity_in_the_correction": 13.9, "charges": [{"charge": "+1", "starting_structures": "26", "it_is": "a fluoride ion", "its_anions": [{"atom": "F", "its_metals_(and_how_many_O_each_has)": "In at 2.09 Å (4 O), In at 2.37 Å (5 O)", "Bader_charge_e": -0.8}], "from_the_chosen_site_Å": 0.19, "film's_change": {"furthest_move": "Ga by 0.41 Å", "bonds_made": "1 Ga–O"}, "atoms_within_3.5_Å_xyz": "F 0.00 0.00 0.00; In -0.56 -1.65 -1.16; In 1.35 0.41 1.90; Ga -0.25 2.37 -0.62; O 0.60 2.28 1.13; O -1.91 2.40 0.47; O 3.07 0.05 0.50; O 1.43 -2.19 -1.73; O -0.63 -3.05 0.50; O -0.38 -0.48 -3.11; O -0.47 0.80 3.10; O -1.34 2.12 -2.12; O 1.52 2.57 -1.37; Ga -1.09 2.30 2.13; O -2.50 -1.29 -1.89; O 1.59 -1.58 2.57", "its_own_atoms'_wavenumbers_cm⁻¹": [417, 159, 131], "formation_energy_eV": {"r²SCAN": -1.62, "HSE06": -1.47, "DD-PBE0": -1.14, "HISS": -1.15, "HSE06, relaxed": -1.46}, "of_which_the_images'_correction_in_r²SCAN_eV": 0.1, "to_add_for_a_free_energy_eV": {"against": "1 bar of F₂ and 0.2 bar of O₂", "100 °C": -0.09, "400 °C": -0.16}}, {"charge": "−1", "starting_structures": "43, of which 31 shared their charge with a band, or had no bond to hold it", "it_is": "a fluoride ion, with two electrons trapped near it", "its_anions": [{"atom": "F", "its_metals_(and_how_many_O_each_has)": "Ga at 1.98 Å (5 O), Zn at 2.19 Å (4 O), In at 2.42 Å (2 O)", "Bader_charge_e": -0.82}], "trapped_electrons": {"of_the_highest_filled_level": "In with 2 O has 38% (and gains 0.95 e)"}, "from_the_chosen_site_Å": 1.13, "film's_change": {"furthest_move": "In by 1.37 Å", "move_over_0.5_Å": "2 In, 5 O and 1 Zn", "bonds_broken": "4 In–O, 1 Ga–O and 1 Zn–O", "bonds_made": "1 In–O and 3 Ga–O"}, "atoms_within_3.5_Å_xyz": "F 0.00 0.00 0.00; Ga -0.40 1.90 0.37; Zn 1.04 -0.99 -1.65; In -1.49 -1.50 1.18; O -1.50 1.88 -1.20; O 1.40 2.32 -0.28; O 0.35 1.67 2.17; O -0.51 -0.74 -2.76; Ga -0.70 1.07 -2.63; O 1.30 -2.60 -0.49; O 2.80 -0.06 -1.20; O -2.62 -1.47 -0.79; Zn 2.93 1.19 0.34; O -2.09 2.03 1.51; O 2.89 -0.37 1.68; In 1.20 0.00 3.17", "its_own_atoms'_wavenumbers_cm⁻¹": [347, 224, 204], "trapped_electrons'_Kohn–Sham_level_from_the_conduction_edge_eV": {"r²SCAN": -0.02, "HSE06": -0.46, "DD-PBE0": -1.15, "HISS": -0.83, "HSE06, relaxed": -0.62}, "formation_energy_eV": {"r²SCAN": 0.54, "HSE06": 0.36, "DD-PBE0": 0.04, "HISS": 0.28, "HSE06, relaxed": 0.35}, "of_which_the_images'_correction_in_r²SCAN_eV": 0.06, "to_add_for_a_free_energy_eV": {"against": "1 bar of F₂ and 0.2 bar of O₂"}}], "between_the_charges'_forms_in_r²SCAN_Å": {"+1 and −1": 1.2}, "levels_from_the_conduction_edge_eV": {"(+1/−1)": {"r²SCAN": 1.08, "HSE06": 0.92, "DD-PBE0": 0.59, "HISS": 0.71, "HSE06, relaxed": 0.9}}, "stablest_of_these_charges_at_the_conduction_edge,_before_any_hop": {"r²SCAN": "+1", "HSE06": "+1", "DD-PBE0": "+1", "HISS": "+1", "HSE06, relaxed": "+1"}, "those_methods_agree_on_it": true, "formation_energy_of_this_site's_bare_vacancy,_before_any_settling_elsewhere,_by_charge_eV": {"+2": {"r²SCAN": 2.43, "HSE06": 2.51, "DD-PBE0": 3.21, "HISS": 3.55, "HSE06, relaxed": 2.58}, "0": {"r²SCAN": 3.31, "HSE06": 2.99, "DD-PBE0": 3.02, "HISS": 3.32, "HSE06, relaxed": 3.01}}, "energy_of_filling_it_from_½F₂,_with_electrons_at_the_conduction_edge_eV": {"from charge 0 to +1": {"r²SCAN": -4.93, "HSE06": -4.46, "DD-PBE0": -4.17, "HISS": -4.47, "HSE06, relaxed": -4.47}, "from charge +2 to +1": {"r²SCAN": -4.05, "HSE06": -3.98, "DD-PBE0": -4.35, "HISS": -4.69, "HSE06, relaxed": -4.04}}, "if_it_parts_into_that_vacancy_and_a_distant_ion": {"added_ions_compared_in_this_cell": 2, "formation_energy_of_the_lowest_at_−1_eV": {"r²SCAN": -3.19, "HSE06": -3.18, "DD-PBE0": -3.56, "HISS": -3.97, "HSE06, relaxed": -3.18}, "its_sum_with_the_neutral_vacancy's_eV": {"r²SCAN": 0.12, "HSE06": -0.19, "DD-PBE0": -0.53, "HISS": -0.65, "HSE06, relaxed": -0.17}, "that_sum_over_the_searched_form_at_−1_eV": {"r²SCAN": -0.42, "HSE06": -0.55, "DD-PBE0": -0.58, "HISS": -0.92, "HSE06, relaxed": -0.52}, "level_(+1/−1)_with_that_sum,_from_the_conduction_edge_eV": {"r²SCAN": 0.87, "HSE06": 0.64, "DD-PBE0": 0.3, "HISS": 0.25, "HSE06, relaxed": 0.64}, "note": "The bare vacancy is shallow in r²SCAN, so the band may take its electrons."}, "notes": ["At charge −1, in r²SCAN, the highest filled level lies over the conduction edge or within 0.3 eV of it, so in a larger cell the band may take its electrons.", "In r²SCAN, HSE06, DD-PBE0, HISS and relaxed HSE06 it's a shallow donor here, unless the ion can leave its site behind, and this form at −1 is at most metastable."], "note_on_the_runs": "A run of rough relaxations has up to four, with the time of all and the steps of the longest.", "run_times": ["rough r²SCAN relaxations of a search, in our DFT code, 29 runs (168 atoms): 156 to 3,893 s each on 4 vCPUs (AMD EPYC, Intel Xeon).", "relaxations with a learned potential, and not DFT (168 atoms): 7 s on one shared H100.", "r²SCAN relaxation and single point, in our DFT code, 3 runs (168 atoms): 174 to 486 s each on 8 vCPUs (AMD EPYC).", "single points in HSE06, DD-PBE0, HISS, with the search for lower states, in our DFT code, 2 runs (168 atoms): 43 s each on one H100.", "HSE06 relaxation and single point, in our DFT code, 2 runs (168 atoms): 24 to 40 s each on one H100.", "r²SCAN force constants by finite differences, in our DFT code, 3 runs (168 atoms): 224 to 441 s each on 8 vCPUs (AMD EPYC, Intel Xeon).", "the molecule F₂ in each method, with its modes, in our DFT code (2 atoms): 148 s on 8 vCPUs (AMD EPYC).", "the molecule O₂ in each method, in our DFT code (2 atoms): 46 s on one H200.", "rough r²SCAN relaxations of a search, in our DFT code (168 atoms): 39 s on 8 vCPUs (AMD EPYC).", "single points in HSE06, DD-PBE0, HISS, with the search for lower states, in our DFT code (168 atoms): 58 s on one H200.", "HSE06 relaxation and single point, in our DFT code (168 atoms): 33 s on one H200.", "single points in r²SCAN, HSE06, DD-PBE0, HISS, with the search for lower states, in our DFT code (168 atoms): 122 s on one H200.", "single points in HSE06, with the search for lower states, in our DFT code (168 atoms): 47 s on one H200."]}